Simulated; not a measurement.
{"formula": "Mn2Pd5Si", "space_group": "Pbam", "property": "orbital make-up of the electronic states", "method": {"name": "r²SCAN, with Löwdin's projections of the states", "program": "our DFT code", "known_error": "In our tests on 61 crystals, our DFT code and VASP agreed within 0.05 eV on a centre and 1 point on a share nine times in ten, but another choice of orbitals often changes a share by 10 to 60% of itself, and typically moves a centre by 0.1 eV, or by 0.3 for an early metal's d and 0.7 for a metal's p."}, "notes": ["Our DFT code projects the states on free atoms' orbitals, made orthogonal by Löwdin's method, and our own script averages over energy, so counts and shares are approximate.", "A shell's centre is the mean energy of the middle 80% of its filled states, over all its element's atoms, and its marks are the means around their 10% and 90% points. Its count includes its share of the bonds, so a formally empty shell has one too.", "Energies are from the Fermi level, and states are counted down to −12 eV, or −17 for Si 3p. A shell may have gaps between its marks, so its centre is a mean and needn't be a level. Weight in a distant band can pull a mark far out, and the centre too.", "Densities of states are of both spins, and are converged to about 5%, except beside narrow peaks and in dips. Those at the Fermi level are averaged over about 0.1 eV, so beside a steep edge they take in its tail.", "The rest of the states lies in shells that aren't named, such as most elements' outer s, or in no orbital, as between the atoms. Most metals' empty p shells aren't projected on, so their neighbours' counts and shares take in part of that weight.", "The remaining notes are on the crystal's structure and ground state.", "r²SCAN can give a metal moments that are too large, or that the real one lacks, and can choose the wrong order."], "values": {"filled_shells": {"Mn 3d": {"electrons_per_atom": 5.4, "centre_eV": -3.35, "lower_mark_eV": -5.2, "upper_mark_eV": -1.6}, "Pd 4d": {"electrons_per_atom": 9.4, "centre_eV": -3.55, "lower_mark_eV": -5.5, "upper_mark_eV": -1.7}, "Si 3p": {"electrons_per_atom": 2.9, "centre_eV": -4.54, "lower_mark_eV": -6.6, "upper_mark_eV": -0.8}}, "states_at_the_fermi_level_per_eV_per_atom": 0.22, "mean_states_per_eV_per_atom_in_ranges_from_the_fermi_level": {"−1.5 to 0 eV": 0.44, "−0.3 to 0 eV": 0.2, "0 to 0.3 eV": 0.31, "0 to 1.5 eV": 0.45}, "shares_at_the_fermi_level_percent": {"Pd 4d": 35, "Si 3p": 18, "Mn 3d": 9, "the rest": 38}, "states_at_the_fermi_level_per_eV_per_atom_of_its_element": {"Mn 3d": 0.081, "Pd 4d": 0.12, "Si 3p": 0.33}}, "structure": {"cell": {"a": 5.402, "b": 10.522, "c": 4.079}, "sites": [["Mn", "4g", 0.1691, 0.142, 0], ["Pd", "2b", 0, 0, 0.5], ["Pd", "4g", 0.1783, 0.3982, 0], ["Pd", "4h", 0.0757, 0.7338, 0.5], ["Si", "2d", 0, 0.5, 0.5]], "relaxed_in": "r²SCAN", "starting_structure": "a calculated one from the Alexandria database"}, "ground_state": {"method": "r²SCAN", "program": "our DFT code", "energy_above_hull_meV_per_atom": 12, "magnetic_order": "antiferromagnetic"}, "notes_on_the_results": {"notes": ["Within 1.5 eV of the Fermi level the density of states, per eV and atom and averaged over about 0.1 eV, is highest (1.17) at the lower end of that range. Within 1.5 eV of the Fermi level it is lowest (0.19) at −0.15 eV."]}, "run_times": {"this_property": ["Our DFT code, r²SCAN single point with density of states (16 atoms, 252 k-points, 1,344-point k-mesh for the density of states, spin-polarised): 5.6 min on 16 vCPUs (AMD EPYC)."]}}